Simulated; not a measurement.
{"formula": "La3Rh2Pt7", "space_group": "R-3m", "property": "plasma frequency and Fermi velocity", "method": {"name": "r²SCAN", "program": "The DFT code and BoltzTraP2 26.3.1", "known_error": "In our tests on 28 metals, its plasma frequencies missed the measured ones by 13% in the median and were mostly too high, most of all in the magnets Fe and FeSn, at 1.7 and 2.6 times the measured."}, "notes": ["BoltzTraP2 interpolated the bands from 1794 irreducible k-points. The sums over the Fermi surface are at 300 K, without spin–orbit coupling. The plasma frequency is Drude's, unscreened. All electrons are taken to have one mean free path λ, which isn't calculated. Correlations that make electrons heavier are left out."], "structure": {"cell": {"a": 5.44, "c": 26.747}, "sites": [["La", "3a", 0, 0, 0], ["La", "6c", 0, 0, 0.1387], ["Rh", "6c", 0, 0, 0.3323], ["Pt", "3b", 0, 0, 0.5], ["Pt", "18h", 0.1653, 0.8347, 0.2516]], "relaxed_in": "r²SCAN", "starting_structure": "a calculated one from the Alexandria database"}, "values": {"plasma_frequency_eV": 2.72, "rms_fermi_velocity_1e5_m_per_s": 2.87, "resistivity_times_mean_free_path_1e-16_ohm_m2": 21.8, "lowest_plasma_frequency_eV": 1.94, "highest_plasma_frequency_eV": 3.04, "resistivity_times_mean_free_path_along_best_axis_1e-16_ohm_m2": 18.5, "resistivity_times_mean_free_path_along_worst_axis_1e-16_ohm_m2": 34.1}, "ground_state": {"method": "r²SCAN", "program": "dft", "energy_above_hull_meV_per_atom": 15, "magnetic_order": "none"}, "notes_on_the_results": {"notes": ["The plasma frequency is 3.04 eV in the ab plane and 1.94 along c, with a root mean square of 2.72. On their own k-mesh, these sums have 0.66 states per eV and atom at the Fermi level.", "The resistivity times λ is 18.5 × 10⁻¹⁶ Ω m² in the ab plane and 34.1 along c, with a harmonic mean of 21.8."]}, "run_times": {"this_property": ["r²SCAN single point with band energies (12 atoms, 196 k-points, bands at 48 k-points): 28 s on 4 vCPUs (AMD EPYC).", "r²SCAN single point with band energies, 9 runs (12 atoms, 196 k-points): from 12 s (bands at 98 k-points) to 41 s (bands at 897 k-points) on 16 vCPUs (AMD EPYC), summing to 4.2 min.", "BoltzTraP2, band interpolation and Boltzmann transport, 5 runs (12 atoms): from 4 s (8 bands, 48 irreducible k-points) to 32 s (9 bands, 1,794 irreducible k-points) on 4 vCPUs (AMD EPYC), summing to 53 s.", "Together these used 73 vCPU-minutes."]}}